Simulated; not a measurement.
{"formula": "YAgAs2", "space_group": "P4/nmm", "property": "orbital make-up of the electronic states", "method": {"name": "r²SCAN, with Löwdin's projections of the states", "program": "our DFT code", "known_error": "In our tests on 61 crystals, our DFT code and VASP agreed within 0.05 eV on a centre and 1 point on a share nine times in ten, but another choice of orbitals often changes a share by 10 to 60% of itself, and typically moves a centre by 0.1 eV, or by 0.3 for an early metal's d and 0.7 for a metal's p."}, "notes": ["Our DFT code projects the states on free atoms' orbitals, made orthogonal by Löwdin's method, and our own script averages over energy, so counts and shares are approximate.", "A shell's centre is the mean energy of the middle 80% of its filled states, over all its element's atoms, and its marks are the means around their 10% and 90% points. Its count includes its share of the bonds, so a formally empty shell has one too.", "Energies are from the Fermi level, and states are counted down to −12 eV, or −17 for Y 4d, As 4s and As 4p. A shell may have gaps between its marks, so its centre is a mean and needn't be a level. Weight in a distant band can pull a mark far out, and the centre too.", "Densities of states are of both spins, and are converged to about 5%, except beside narrow peaks and in dips. Those at the Fermi level are averaged over about 0.1 eV, so beside a steep edge they take in its tail.", "The rest of the states lies in shells that aren't named, such as most elements' outer s, or in no orbital, as between the atoms. Most metals' empty p shells aren't projected on, so their neighbours' counts and shares take in part of that weight.", "The d shell of Y is wide enough to take in part of the neighbours' states, so its weight in the filled states and at the Fermi level can be too high."], "structure": {"origin_choice": 2, "cell": {"a": 3.953, "c": 10.501}, "sites": [["Y", "2c", 0.25, 0.25, 0.2764], ["Ag", "2a", 0.75, 0.25, 0], ["As", "2b", 0.75, 0.25, 0.5], ["As", "2c", 0.25, 0.25, 0.815]], "relaxed_in": "r²SCAN", "starting_structure": "a calculated one from the Open Quantum Materials Database"}, "values": {"filled_shells": {"Y 4d": {"electrons_per_atom": 2.1, "centre_eV": null, "lower_mark_eV": null, "upper_mark_eV": -0.7}, "Ag 4d": {"electrons_per_atom": 9.8, "centre_eV": -4.66, "lower_mark_eV": -5.8, "upper_mark_eV": -3.0}, "As 4s": {"electrons_per_atom": 1.6, "centre_eV": -10.66, "lower_mark_eV": -12.3, "upper_mark_eV": -6.1}, "As 4p": {"electrons_per_atom": 3.7, "centre_eV": -2.71, "lower_mark_eV": -5.7, "upper_mark_eV": -0.7}}, "states_at_the_fermi_level_per_eV_per_atom": 0.2, "mean_states_per_eV_per_atom_in_ranges_from_the_fermi_level": {"−1.5 to 0 eV": 0.56, "−0.3 to 0 eV": 0.24, "0 to 0.3 eV": 0.18, "0 to 1.5 eV": 0.13}, "shares_at_the_fermi_level_percent": {"As 4p": 69, "Y 4d": 17, "Ag 4d": 6, "As 4s": 5, "the rest": 4}, "states_at_the_fermi_level_per_eV_per_atom_of_its_element": {"Y 4d": 0.13, "Ag 4d": 0.045, "As 4s": 0.021, "As 4p": 0.28}}, "ground_state": {"method": "r²SCAN", "program": "our DFT code", "energy_above_hull_meV_per_atom": 49, "magnetic_order": "none"}, "notes_on_the_results": {"notes": ["Part of Y 4d lies far down, among the s bands, which pull its lower mark down to −9.6 eV, and can pull its centre too, which comes out at −2.86 eV, so neither is given as a value.", "Within 1.5 eV of the Fermi level the density of states, per eV and atom and averaged over about 0.1 eV, is highest (0.76) at −1.05 eV. Within 1.5 eV of the Fermi level it is lowest (0.097) at +0.60 eV."]}, "run_times": {"this_property": ["Our DFT code, r²SCAN single point with density of states (8 atoms, 324 k-points, 2,023-point k-mesh for the density of states): 13 s on 16 vCPUs (AMD EPYC)."]}}